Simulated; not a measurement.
{"formula": "LaPO4", "space_group": "P2_1/c", "property": "the electronic and static permittivities, Born charges and optical vibrations at Γ", "method": {"name": "the dielectric response, starting from the crystal as relaxed in RPBE", "program": "our DFT code", "run_in": "RPBE", "as_run": ["Our DFT code calculated the response to a field and the vibrations at Γ by perturbation theory in RPBE, for the relaxed crystal."], "by_quantity": ["birefringence: RPBE, of the electrons alone, at long wavelengths; in size", "refractive index: RPBE, of the electrons alone, at long wavelengths"], "in_general": "Perturbation theory gives the electronic permittivity and, except in most magnets, the Born charges. Where it can't take the ground state's functional, another stands in. Harmonic vibrations give the ions' part. Against measurements, r²SCAN's electronic permittivity was typically 5% off (HSE06's 2%), at worst 31% high or 66% low, and the top frequency 3%. Across 120 crystals, r²SCAN's static permittivity was typically 4% off below 20, and 21% above. Our DFT code gives the electrons' response and force constants. A repeat uses VASP. Our own scripts take slopes where runs give only forces or Berry phases, impose symmetry and sum rules, find the modes, and apply Gonze and Lee's formulas."}, "notes": ["Our DFT code calculated the response to a field and the vibrations at Γ by perturbation theory in RPBE, for the relaxed crystal."], "values": {"electronic_permittivity": 3.49, "static_permittivity": 15.3, "refractive_index": 1.868, "birefringence": 0.084, "lowest_optical_vibration_at_Γ_in_cm⁻¹": 74, "highest_vibration_at_Γ_without_the_longitudinal_shift_in_cm⁻¹": 1019, "highest_vibration_at_Γ_with_the_longitudinal_shift_in_cm⁻¹": 1094}, "structure": {"cell": {"a": 6.585, "b": 7.25, "c": 8.424, "beta": 125.29}, "sites": [["La", "4e", 0.1926, 0.1585, 0.29], ["P", "4e", 0.3047, 0.66, 0.1962], ["O", "4e", 0.1169, 0.6741, 0.6203], ["O", "4e", 0.1889, 0.5061, 0.2504], ["O", "4e", 0.3358, 0.5999, 0.0331], ["O", "4e", 0.4253, 0.2104, 0.1309]], "relaxed_in": "RPBE", "starting_structure": "a measured one from the Crystallography Open Database"}, "notes_on_the_results": {"notes": ["Electronic permittivity ε∞, with the ions held: 3.40 along b, and from 3.38 to 3.69 in the plane of a and c, with a mean of 3.49. Well below the gap and above the vibrations, the mean gives a refractive index of 1.868, and the birefringence is 0.084.", "Born charges in e, as means over directions: La +4.30, P +3.54 (principal values +3.13, +3.30 and +4.19), O1 −1.96 (principal values −2.62, −1.69 and −1.56), O2 −1.97 (principal values −2.94, −1.98 and −1.00), O3 −1.98 (principal values −2.87, −1.90 and −1.16), O4 −1.93 (principal values −2.82, −2.00 and −0.98).", "Static permittivity, with the ions free and the cell held: 14.7 along b, and from 14.7 to 16.7 in the plane of a and c, with a mean of 15.3. Of the 11.8 that the ions add to the mean, 2.57 comes from the vibration at 134 cm⁻¹ (kinetic energy 48% O, 38% La and 14% P), 1.41 from that at 180 cm⁻¹ (61% O, 21% P and 19% La) and 1.19 from that at 175 cm⁻¹ (64% O and 31% La). The lowest vibration that adds 0.1 or more is at 81 cm⁻¹ (85% La and 12% O), and adds 0.16. The polar vibrations' mean frequency, weighted by what each adds and taken over inverse squares, is 145 cm⁻¹.", "Optical vibrations at Γ, without the longitudinal shift, run from 74 to 1019 cm⁻¹, and number 69. The lowest one's kinetic energy is 89% La, and the highest one's 57% O and 43% P. With the field that a long polar wave brings, the highest frequency in any direction is 1094 cm⁻¹."]}, "run_times": {"this_calculation": ["Our DFT code, RPBE DFPT Γ-point phonons, permittivity and Born charges with their ground state (24 atoms, 36 k-points): 4.2 min on 16 vCPUs (Intel Xeon)."]}}